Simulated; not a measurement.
{"formula": "EuBN2", "space_group": "R-3c", "property": "magnetic ordering temperature, exchange couplings and magnons", "method": {"name": "r²SCAN+U (U = 5.4 eV on Eu) linear response, with a classical Monte Carlo", "program": "The DFT code and UppASD 6.0.2", "known_error": "Our tests had too few crystals with such spins to give its error."}, "notes": ["These values belong to the calculated collinear order, which may well not be the real one, and another order would have others.", "The spins are turned slightly, with all the electrons free to relax, and the energy is mapped on E = −Σ J e·e over pairs of unit vectors, so a positive J favours parallel spins.", "The response is on a k-mesh of 125 points, with 252 empty bands and a smearing of 0.05 eV.", "The Curie–Weiss temperature is much rougher than an ordering temperature, and can have the wrong sign where couplings compete.", "The remaining notes are on the crystal's structure and ground state.", "r²SCAN can make the volume of a compound of divalent Eu 5% too small. It also binds trivalent Eu too weakly, by about 0.6 eV for each Eu atom beyond its usual error, in our test against measurement.", "r²SCAN can choose the wrong magnetic order in a metal."], "caution": "Some of these results are doubtful; see the notes after them.", "values": {"curie_temperature_K": null}, "structure": {"cell": {"a": 11.944, "c": 6.933}, "sites": [["Eu", "18e", 0.4499, 0, 0.25], ["B", "18e", 0.1214, 0, 0.25], ["N", "18e", 0.2435, 0, 0.25], ["N", "18e", 0.8762, 0, 0.25]], "relaxed_in": "r²SCAN", "starting_structure": "a measured one from the Crystallography Open Database"}, "ground_state": {"method": "r²SCAN", "program": "dft", "energy_above_hull_meV_per_atom": 0, "magnetic_order": "ferromagnetic"}, "notes_on_the_results": {"notes": ["None of the figures below is given as a value, since its Eu has the moment of the trivalent ion, whose real orbital moment cancels its spin, so that the real crystal may lack the model's spins on Eu.", "In this calculation it is an insulator. Its spins are Eu 6.00 μB, with what they induce around them.", "The chief couplings in meV, each with the first atom's number of such neighbours: Eu–Eu +0.67 (2 at 3.34 Å), +0.64 (2 at 3.67 Å), +0.91 (4 at 3.69 Å), −1.43 (2 at 5.04 Å), −0.55 (2 at 5.21 Å), +0.17 (2 at 6.00 Å).", "All of one atom's couplings add up to: Eu +2.99 meV. The model fades them out between 7 and 14 Å, and each sum is of the faded ones, though the chief couplings are given whole.", "Cooled in UppASD, the model ends in a spiral or canted state, 0.93 meV per spin below this order. That gain is 38.5% of the cooled state's energy. In that state the Eu–Eu pairs at 3.69 Å that are parallel in this order have a mean cosine of +0.36, and the Eu–Eu pairs at 5.04 Å that are parallel in this order have a mean cosine of −0.73.", "In a classical Monte Carlo (UppASD) the cooled state orders at 7.2 K, against 19 K in mean field. That state isn't the collinear order that was calculated. Couplings from small turns may not hold so far from the calculated order, so they suggest only that turning some spins would lower it. The Curie–Weiss temperature is +12 K.", "In our tests this response put near neighbours' couplings up to about 4 meV too far in favour of the order that it started from. With couplings as weak as these, that can decide whether the order is stable, and raise its temperature and its magnons' energies and speeds.", "The remaining notes are on the crystal's structure and ground state.", "Learned potentials relaxed some other structures of this formula and put them higher, and DFT didn't calculate them, so one may still be lower.", "Its Eu has a moment of about 6 μB, which marks it as trivalent, or nearly so. The real trivalent ion has no moment in its ground state, since its orbital moment, which is left out here, cancels its spin. r²SCAN also puts its one empty majority-spin 4f level at or just above the Fermi level, which closes any real gap or makes it far too narrow.", "r²SCAN puts europium's filled 4f states too high, which often closes a gap, and then makes its magnetic order unreliable. In that functional the crystal's electrons nearly fill whole bands, so the real one may well be a semiconductor."]}, "run_times": {"this_property": ["r²SCAN+U single point (24 atoms, 4×4×4 k-mesh, spin-polarised, light settings): 26 s on 4 vCPUs (AMD EPYC).", "r²SCAN+U single point with exchange couplings (24 atoms, 5×5×5 k-mesh, spin-polarised): 11 min on 16 vCPUs (AMD EPYC).", "UppASD, classical Heisenberg Monte Carlo temperature scan with the model's ground state (6 spins and 738 couplings per cell, supercells of some thousands of spins): 31 s on 16 vCPUs (Intel Xeon).", "Together these used 3.0 vCPU-hours."]}}